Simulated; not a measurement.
{"formula": "BaErCuS3", "space_group": "Cmcm", "property": "infrared spectrum", "method": {"name": "r²SCAN, from the harmonic vibrations at Γ and the Born charges", "program": "our DFT code", "known_error": "In our tests of r²SCAN on 200 measured infrared and Raman lines of 41 crystals, half of the frequencies were within 1.6% and nine in ten within 7%, soft ones worst, but no intensity was compared with a measurement; none of those tests used our PAW files with 4f in the core."}, "notes": ["By symmetry, the optical modes are 5Ag + 4B1g + B2g + 5B3g, seen in Raman spectra alone; 6B1u + 6B2u + 4B3u, seen in infrared spectra alone; and 2Au, seen in neither.", "Only a few kinds of bond are examined in naming a mode's motion, so it may also stretch others.", "The lines are at their harmonic, transverse frequencies. Stability away from Γ wasn't calculated. Intensities are areas, averaged over directions and for a mole of the formula as it's written. A relative one has the largest as 100, and is null where symmetry forbids the line. Brackets give the direction of the field that is absorbed. Only the main shares of the kinetic energy are given.", "The remaining notes are on the crystal's structure and ground state.", "Er is calculated as trivalent, with its 4f electrons held in the core, so their moment and levels are left out. Its PAW file is pslibrary's, regenerated with an added f projector that was set by agreement with VASP.", "r²SCAN puts Cu's and Ag's filled d levels too high, so such a compound's gap is typically 0.6 to 1.1 eV too narrow, and can close."], "caution": "The crystal's structure or ground state is in some doubt; see the notes after the results.", "structure": {"cell": {"a": 3.984, "b": 13.522, "c": 10.139}, "sites": [["Ba", "4c", 0, 0.256, 0.25], ["Er", "4a", 0, 0, 0], ["Cu", "4c", 0, 0.5322, 0.25], ["S", "4c", 0, 0.9351, 0.25], ["S", "8f", 0, 0.3696, 0.562]], "relaxed_in": "r²SCAN", "starting_structure": "a calculated one from the Materials Project"}, "values": {"infrared_active_lines": 16, "strongest_line_cm-1": 184, "its_intensity_km_per_mol": 696, "total_intensity_km_per_mol": 2007, "highest_polar_longitudinal_frequency_cm-1": 315, "lines": [{"frequency_cm-1": 58, "symmetry": "B1u (∥ c)", "relative_intensity": 2, "raman_active": false, "kinetic_energy": "Ba 46%, Er 39%"}, {"frequency_cm-1": 64, "symmetry": "Au", "relative_intensity": null, "raman_active": false, "kinetic_energy": "Er 88%"}, {"frequency_cm-1": 65, "symmetry": "B1g", "relative_intensity": null, "raman_active": true, "kinetic_energy": "Ba 65%, Cu 28%"}, {"frequency_cm-1": 72, "symmetry": "Ag", "relative_intensity": null, "raman_active": true, "kinetic_energy": "Ba 58%, Cu 32%"}, {"frequency_cm-1": 76, "symmetry": "B3g", "relative_intensity": null, "raman_active": true, "kinetic_energy": "Ba 95%"}, {"frequency_cm-1": 79, "symmetry": "B3u (∥ a)", "relative_intensity": 0, "raman_active": false, "kinetic_energy": "Er 49%, Cu 27%, Ba 20%"}, {"frequency_cm-1": 88, "symmetry": "B3u (∥ a)", "relative_intensity": 1, "raman_active": false, "kinetic_energy": "Cu 51%, Ba 45%"}, {"frequency_cm-1": 89, "symmetry": "B1g", "relative_intensity": null, "raman_active": true, "kinetic_energy": "Cu 65%, Ba 33%"}, {"frequency_cm-1": 96, "symmetry": "B1u (∥ c)", "relative_intensity": 3, "raman_active": false, "kinetic_energy": "Er 61%, Ba 24%"}, {"frequency_cm-1": 105, "symmetry": "B2u (∥ b)", "relative_intensity": 2, "raman_active": false, "kinetic_energy": "Cu 66%, Er 26%"}, {"frequency_cm-1": 110, "symmetry": "B3g", "relative_intensity": null, "raman_active": true, "kinetic_energy": "Cu 81%, S 17%"}, {"frequency_cm-1": 111, "symmetry": "Ag", "relative_intensity": null, "raman_active": true, "kinetic_energy": "Cu 51%, Ba 41%"}, {"frequency_cm-1": 112, "symmetry": "B1u (∥ c)", "relative_intensity": 10, "raman_active": false, "kinetic_energy": "Cu 52%, Er 34%"}, {"frequency_cm-1": 117, "symmetry": "B2u (∥ b)", "relative_intensity": 18, "raman_active": false, "kinetic_energy": "Ba 69%, Er 20%"}, {"frequency_cm-1": 132, "symmetry": "B2u (∥ b)", "relative_intensity": 0, "raman_active": false, "kinetic_energy": "Er 91%"}, {"frequency_cm-1": 184, "symmetry": "B3u (∥ a)", "relative_intensity": 100, "raman_active": false, "kinetic_energy": "S 80%"}, {"frequency_cm-1": 186, "symmetry": "Au", "relative_intensity": null, "raman_active": false, "kinetic_energy": "S 88%"}, {"frequency_cm-1": 199, "symmetry": "B1u (∥ c)", "relative_intensity": 54, "raman_active": false, "kinetic_energy": "S 78%, Er 15%"}, {"frequency_cm-1": 212, "symmetry": "B1g", "relative_intensity": null, "raman_active": true, "kinetic_energy": "S 96%"}, {"frequency_cm-1": 214, "symmetry": "B2g", "relative_intensity": null, "raman_active": true, "kinetic_energy": "S 100%"}, {"frequency_cm-1": 225, "symmetry": "Ag", "relative_intensity": null, "raman_active": true, "kinetic_energy": "S 83%, Cu 16%", "motion": "stretches Cu–S"}, {"frequency_cm-1": 227, "symmetry": "B2u (∥ b)", "relative_intensity": 57, "raman_active": false, "kinetic_energy": "S 72%, Er 18%"}, {"frequency_cm-1": 233, "symmetry": "B3g", "relative_intensity": null, "raman_active": true, "kinetic_energy": "S 91%"}, {"frequency_cm-1": 235, "symmetry": "B1g", "relative_intensity": null, "raman_active": true, "kinetic_energy": "S 94%", "motion": "stretches Cu–S"}, {"frequency_cm-1": 237, "symmetry": "B1u (∥ c)", "relative_intensity": 26, "raman_active": false, "kinetic_energy": "S 73%, Cu 17%", "motion": "stretches Cu–S"}, {"frequency_cm-1": 237, "symmetry": "B3u (∥ a)", "relative_intensity": 2, "raman_active": false, "kinetic_energy": "S 93%", "motion": "stretches Cu–S"}, {"frequency_cm-1": 259, "symmetry": "B2u (∥ b)", "relative_intensity": 0, "raman_active": false, "kinetic_energy": "S 91%"}, {"frequency_cm-1": 263, "symmetry": "Ag", "relative_intensity": null, "raman_active": true, "kinetic_energy": "S 99%"}, {"frequency_cm-1": 269, "symmetry": "B3g", "relative_intensity": null, "raman_active": true, "kinetic_energy": "S 89%", "motion": "stretches Cu–S"}, {"frequency_cm-1": 277, "symmetry": "B2u (∥ b)", "relative_intensity": 0, "raman_active": false, "kinetic_energy": "S 94%", "motion": "stretches Cu–S"}, {"frequency_cm-1": 286, "symmetry": "B1u (∥ c)", "relative_intensity": 13, "raman_active": false, "kinetic_energy": "S 92%"}, {"frequency_cm-1": 294, "symmetry": "Ag", "relative_intensity": null, "raman_active": true, "kinetic_energy": "S 99%"}, {"frequency_cm-1": 323, "symmetry": "B3g", "relative_intensity": null, "raman_active": true, "kinetic_energy": "S 100%"}]}, "ground_state": {"method": "r²SCAN", "program": "our DFT code", "energy_above_hull_meV_per_atom": 0, "magnetic_order_without_4f_moments": "none"}, "notes_on_the_results": {"notes": ["The Born charges, as means over directions and each element's atoms, are 2.93 for Ba, 3.76 for Er, 0.33 for Cu and −2.34 for S. A line's dipole needn't follow from the mean Born charges, since their principal values run from 2.53 to 3.68 for Ba, from 2.30 to 4.62 for Er and from −3.06 to −1.84 for S.", "The remaining notes are on the crystal's structure and ground state.", "Learned potentials relaxed some other structures of this formula and put them higher, and DFT didn't calculate them, so one may still be lower."]}, "run_times": {"this_property": ["Our DFT code, r²SCAN DFPT Γ-point phonons, permittivity and Born charges with their ground state (12 atoms, 81 k-points, 160-point k-mesh for the field's response in a reduced basis, 336-point k-mesh for the sum of the electric susceptibility): 7.0 min on 16 vCPUs (AMD EPYC)."]}}